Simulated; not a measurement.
{"formula": "ZnSnP2", "space_group": "I-42d", "property": "band gap's change with temperature", "method": {"name": "the non-adiabatic theory of Allen, Heine and Cardona, with r²SCAN's electrons and harmonic phonons from displaced atoms in a supercell, and a learned potential's thermal expansion", "program": "VASP 6.6.1, with our DFT code for the Born charges, the electronic permittivity and the expansion's effect on the gap; UPET 0.3.1 for the learned potentials; phonopy 4.13.0 to test the phonons; and our own scripts for the force constants, the longest polar waves, Fröhlich's estimate and the expansion", "known_error": "In our tests on tetrahedral group IV, III–V and II–VI semiconductors, 12 slopes near 300 K were typically 12% off measurement, mostly too gentle, and 15 zero-point shifts 40% off (most against the values in Miglio et al., arXiv:2011.12765), mostly too large in size, but other crystals may err far more: in LiH the method missed nearly all of the gap's measured fall from 0 to 300 K."}, "notes": ["Each shift, and each change of the cell, is from the static crystal, whose atoms are at rest. A band edge's shift is positive upward in energy. The edges' wave vectors are the ground state's, and a real or warm crystal may order its valleys otherwise. Excitons, spin–orbit coupling and the phonons' anharmonicity are left out.", "The thermal expansion is by the quasi-harmonic approximation to first order, in the learned potential PET-OMAD, on a structure that the potential relaxed and DFT didn't. Its strains are put on the cell that is given, and DFT gives their effect on the gap.", "Such potentials' expansions are typically 10 to 20% off measurement, and sometimes far more, and they often err on which axis expands more.", "The phonons were calculated in one supercell, of 64 atoms and with one wave vector for its electrons, and interpolated to a mesh of 16×16×16, with a correction for longer polar waves.", "The interpolation has the atoms' dipoles but not their quadrupoles, which overstates the piezoelectric coupling to sound, and can steepen the gap's fall by a few hundredths of a meV/K.", "The real gap of some compounds of divalent Sn widens with warming. If this is such a crystal, even the slope's sign may be wrong. After our tests, and with our DFT code, this method gave PbTe +0.03 meV/K in all and −0.08 at a fixed lattice, against a measured +0.3 to +0.5 (quoted in arXiv:1809.02643).", "Fröhlich's binding, αħω, is what the field of the polar phonons alone would give a carrier at its band edge, and is only for comparison. Its mass is the square of the mean of √m over directions and over the edge's bands, a polar phonon's energy from the edge.", "The gap at 300 K is the ground state's gap without spin–orbit coupling plus the shift, so it has that gap's error.", "The remaining notes are on the crystal's structure and ground state.", "The gap in r²SCAN is typically 20 to 30% too narrow, by our tests."], "values": {"slope_at_300_K_meV_per_K": -0.37, "zero_point_shift_meV": -74, "shift_at_300_K_meV": -147, "change_from_0_to_300_K_meV": -73, "band_gap_at_300_K_in_r²SCAN_eV": 1.11, "by_vibrations_at_a_fixed_lattice": {"slope_at_300_K_meV_per_K": -0.29, "zero_point_shift_meV": -50, "shift_at_300_K_meV": -110}, "by_thermal_expansion": {"slope_at_300_K_meV_per_K": -0.09, "zero_point_shift_meV": -25, "shift_at_300_K_meV": -38}, "valence_edge_at_a_fixed_lattice": {"at": "Γ", "slope_at_300_K_meV_per_K": 0.1, "zero_point_shift_meV": 21, "shift_at_300_K_meV": 40}, "conduction_edge_at_a_fixed_lattice": {"at": "Γ", "slope_at_300_K_meV_per_K": -0.19, "zero_point_shift_meV": -29, "shift_at_300_K_meV": -70}, "frohlich_coupling": {"hole": 0.2, "electron": 0.096}, "frohlich_binding_meV": {"hole": 8, "electron": 4}, "frohlich_mass_m_e": {"hole": 0.45, "electron": 0.1}, "mean_electronic_permittivity": 10.5, "mean_static_permittivity": 12.8, "mean_polar_phonon_meV": 42, "mean_phonon_meV": 27, "rms_displacement_along_one_axis_pm": {"P": {"0 K": 4.8, "300 K": 8.6}, "Zn": {"0 K": 4.7, "300 K": 9.9}, "Sn": {"0 K": 3.7, "300 K": 8.5}}, "volume_change_in_a_learned_potential_percent": {"0 K": 0.48, "300 K": 0.71}, "axes_change_at_300_K_in_a_learned_potential_percent": {"a": 0.23, "c": 0.25}}, "measured": ["The measured band gap is about 1.67 eV, at room temperature, by photoluminescence, on a bulk crystal, taken here to be of the form with space group I-42d (Nakatsuka et al., 2017).", "A measured gap includes the effects of vibrations and of spin–orbit coupling, which usually narrow it, and an optical one is lower again by the exciton's binding. Where the gap is indirect, a value that isn't said to be direct or indirect may be the lowest direct gap.", "Measured: band gap 1.45 eV (298 K).", "Measured: band gap 1.45 eV (chalcopyrite).", "Measured: band gap 1.6 eV (chalcopyrite).", "Measured: electronic permittivity 8.08 (chalcopyrite, 300 K).", "Measured: static permittivity 10 (chalcopyrite, 300 K)."], "structure": {"cell": {"a": 5.65, "c": 11.325}, "sites": [["Zn", "4a", 0, 0, 0], ["Sn", "4b", 0, 0, 0.5], ["P", "8d", 0.2283, 0.25, 0.125]], "relaxed_in": "r²SCAN", "starting_structure": "a calculated one from the Materials Project"}, "ground_state": {"method": "r²SCAN", "program": "our DFT code", "energy_above_hull_meV_per_atom": 0, "band_gap_eV": 1.25, "band_gap_with_spin_orbit_eV": 1.23, "magnetic_order": "none"}, "notes_on_the_results": {"notes": ["A second learned potential, PET-MAD, gives its own expansion, likewise of a structure that it relaxed, which moves the gap by −23 meV at 0 K and −38 meV at 300 K, with a slope of −0.109 meV/K.", "Halving that mesh moves the shifts at 0 and 300 K by 4 and 2 meV, and the slope by 0.01 meV/K.", "In VASP's runs for the vibrations, the gap between the wave vectors of the ground state's edges is 1.26 eV before any shift."]}, "run_times": {"this_property": ["Our DFT code, r²SCAN single point, 8 runs (8 atoms): from 8 s (147 k-points) to 10 s (200 k-points) on 4 vCPUs (AMD EPYC), summing to 70 s.", "Our DFT code, r²SCAN DFPT permittivity and Born charges with their ground state (8 atoms, 147 k-points, 8×8×8 k-mesh for the density and further k-points of its own for the field's response): 27 s on 16 vCPUs (AMD EPYC).", "The learned potential PET-OMAD, relaxation, and quasi-harmonic phonons in supercells (8-atom unit cell): 1.7 min on 4 vCPUs (Intel Xeon).", "Our DFT code, r²SCAN single point with band energies, 7 runs (8 atoms, 75 k-points, bands at 37 k-points): 10 to 11 s each on 4 vCPUs (AMD EPYC), summing to 76 s.", "The learned potential PET-MAD, relaxation, and quasi-harmonic phonons in supercells (8-atom unit cell): 2.6 min on 4 vCPUs (Intel Xeon)."]}}